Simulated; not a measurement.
{"formula": "MgAu3", "space_group": "I4/mmm", "property": "Bader charges", "method": {"name": "r²SCAN, with Bader's analysis of the density", "program": "our DFT code", "known_error": "In our tests on over 100 crystals, our DFT code's and VASP's mean charges of an element differed by 0.01 e in the median, and by about 0.3 e at most, in perchlorates, where our DFT code's match a calculation with all the electrons."}, "notes": ["A Bader charge is not an oxidation state: in a salt it's usually smaller, and in an alloy it also counts how the atoms share the space.", "Our own script averages the atoms' charges, and gives any maximum of the density on a bond between two like atoms of a non-metal or metalloid to those atoms.", "Electrons between the atoms, as in an electride, count as an atom's unless the density has a maximum there.", "The values leave out spin–orbit coupling."], "structure": {"cell": {"a": 4.09, "c": 16.51}, "sites": [["Mg", "4e", 0, 0, 0.1276], ["Au", "4c", 0, 0.5, 0], ["Au", "4d", 0, 0.5, 0.25], ["Au", "4e", 0, 0, 0.377]], "relaxed_in": "r²SCAN", "starting_structure": "a calculated one from the Open Quantum Materials Database"}, "values": {"mean_charges_e": {"Mg": 1.65, "Au": -0.55}, "mean_basin_volumes_Å3": {"Mg": 5.6, "Au": 21.1}}, "ground_state": {"method": "r²SCAN", "program": "our DFT code", "energy_above_hull_meV_per_atom": 5, "magnetic_order": "none"}, "notes_on_the_results": {"notes": ["The remaining notes are on the crystal's structure and ground state.", "The crystal lies 5 meV per atom above another structure of this formula, one from the Materials Project in space group Cmcm."]}, "run_times": {"this_property": ["Our DFT code, r²SCAN single point with Bader charges (8 atoms, 675 k-points): 32 s on 4 vCPUs (Intel Xeon)."]}}